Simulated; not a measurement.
{"formula": "Tl2Cu2ZrS4", "space_group": "C2/m", "property": "band gap", "method": {"name": "HSE06, without phonons or spin–orbit coupling, but for the values that name the coupling", "program": "dft", "known_error": "In our tests on nine compounds of Cu with an early transition metal, HSE06 was usually too wide, by 0.3 eV on average, and in two such oxides of Ag it was within 0.25."}, "notes": ["The change that spin–orbit coupling makes to the gap is from HSE06 made self-consistent with it."], "structure": {"cell": {"a": 13.857, "b": 3.781, "c": 7.697, "beta": 108.62}, "sites": [["Tl", "4i", 0.1405, 0, 0.5709], ["Cu", "4i", 0.3203, 0, 0.0151], ["Zr", "2a", 0, 0, 0], ["S", "4i", 0.195, 0, 0.1719], ["S", "4i", 0.4817, 0, 0.2199]], "relaxed_in": "r²SCAN", "starting_structure": "a calculated one from the Alexandria database"}, "values": {"band_gap_eV": 1.06, "gap_type": "direct", "valence_top_at": "Γ", "conduction_bottom_at": "Γ", "least_direct_gap_eV": 1.06, "band_gap_with_spin_orbit_eV": 1.05, "least_direct_gap_with_spin_orbit_eV": 1.05}, "ground_state": {"method": "r²SCAN", "program": "dft", "energy_above_hull_meV_per_atom": 3, "band_gap_eV": 0.43, "band_gap_with_spin_orbit_eV": 0.43, "magnetic_order": "none"}, "notes_on_the_results": {"notes": ["The coupling changes the ground state's gap by at most a third, and on average narrows its direct gaps by under a third of the least one, so the bands are taken not to be inverted by it."]}, "run_times": {"this_property": ["HSE06 single point with band energies, 2 runs (9 atoms, bands at 4 k-points): 18 s (80 k-points) and 28 s (60 k-points) on 16 vCPUs (Intel Xeon).", "HSE06+SOC single point (9 atoms, 60 k-points): 2.3 min on 16 vCPUs (Intel Xeon).", "Together these used 49 vCPU-minutes."]}}